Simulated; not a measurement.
{"formula": "RbAgUS3", "space_group": "Cmcm", "property": "a calculation that gave no result", "of": {"calculation": "small strains"}, "method": {"name": "small strains, for the crystal as relaxed in r²SCAN+rVV10", "program": "The DFT code for the ground state"}, "notes": ["The remaining notes are on the crystal's structure and ground state.", "A partly filled 5f shell has several states in r²SCAN, and a calculation can end in one that is up to 0.1 eV per atom above the lowest, with another gap and another ranking of the magnetic orders.", "The ground state's moments on uranium are the spins alone, without the orbital moments that spin–orbit coupling brings. The real moments on uranium, and their order, may be quite different, or they may vanish.", "r²SCAN puts the filled 5f levels of uranium too high and the empty ones too low, so the real gap may be much wider than r²SCAN's.", "r²SCAN+rVV10 can choose the wrong magnetic order, or give one to a crystal that really has none."], "caution": "The crystal's structure or ground state is in some doubt; see the notes after the results.", "structure": {"cell": {"a": 4.108, "b": 14.315, "c": 10.503}, "sites": [["Rb", "4c", 0, 0.2587, 0.25], ["Ag", "4c", 0, 0.5461, 0.25], ["U", "4a", 0, 0, 0], ["S", "4c", 0, 0.9408, 0.25], ["S", "8f", 0, 0.376, 0.5401]], "relaxed_in": "r²SCAN+rVV10", "starting_structure": "a measured one from the Crystallography Open Database"}, "ground_state": {"method": "r²SCAN+rVV10", "program": "dft", "energy_above_hull_meV_per_atom": 0, "magnetic_order": "antiferromagnetic"}, "notes_on_the_results": {"notes": ["A strained cell's electrons did not reach self-consistency.", "The remaining notes are on the crystal's structure and ground state.", "In its magnetic order, a distortion shifts atoms by up to 0.01 Å, which is averaged out in the structure that is given."]}, "run_times": {"this_calculation": ["r²SCAN+rVV10 relaxation in a fixed cell for the elastic constants, with its SCF unconverged, 8 runs (12 atoms, 1,176 k-points, spin-polarised): 11 to 47 min each on 16 vCPUs (AMD EPYC), summing to 3.1 h.", "r²SCAN+rVV10 relaxation in a fixed cell for the elastic constants, 4 runs (12 atoms, 1,176 k-points, spin-polarised): from 23 min (5 steps) to 30 min (6 steps) on 16 vCPUs (AMD EPYC), summing to 1.8 h.", "Together these used 78 vCPU-hours."]}}